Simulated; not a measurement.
{"formula": "ScAlO3", "space_group": "R-3", "property": "lattice thermal conductivity", "of": {"temperature_K": 600}, "method": {"name": "the phonons' Boltzmann equation with three-phonon, four-phonon and isotope scattering, and wave-like tunnelling between branches, on forces from r²SCAN", "program": "The DFT code, phono3py 4.13 and FourPhonon 1.3, with our own scripts for the force constants", "known_error": "In our test of r²SCAN near 300 K on 44 crystals that are bonded in three dimensions, it lay typically 13% above single crystals' measured values and 50% above polycrystals', and one in ten was off by a factor of 2."}, "notes": ["The crystal is taken as perfectly ordered, and any mixing of its elements on one kind of site, as in a solid solution, would usually lower the conductivity, and greatly if their masses differ widely.", "The conductivity is a mean over directions, for the perfect lattice as it is at 0 K, whether or not that survives to this temperature.", "The force constants were fitted to the forces in 142 randomly displaced supercells, with Born charges found by perturbation theory with r²SCAN.", "The strongest bonds set the cubic forces' share, which says little of a loosely held atom.", "The carriers' medians are weighted by the heat that each mode carries, and that of the free path needn't be the product of the other two. These medians follow whichever modes still carry the heat, so more scattering can raise them.", "Branches are counted from the lowest at each wavevector.", "The phonons' mesh has 1,089 wavevectors, and a listed mode's share of the heat is that of all its equivalent wavevectors together. The modes nearest Γ also stand for the longer waves that the mesh misses, so their shares, and those of the lowest frequencies, depend on the mesh.", "Tunnelling between branches is in the conductivity, and is left out of the shares of the heat and of the medians.", "Wavevectors q are in the reciprocal axes of the conventional cell.", "The remaining notes are on the crystal's structure and ground state.", "The gap in r²SCAN is typically 20 to 30% too narrow, by our tests."], "values": {"conductivity_W_per_m_K": 7.4, "conductivity_by_axis_W_per_m_K": {"a": 7.3, "b": 7.3, "c": 7.4}, "isotopically_pure_conductivity_W_per_m_K": 7.4, "conductivity_in_100_nm_grains_W_per_m_K": 5.8, "conductivity_by_axis_within_one_100_nm_grain_W_per_m_K": {"a": 5.9, "b": 5.9, "c": 5.7}, "frequency_below_which_heat_is_carried_in_100_nm_grains_cm-1": {"50%": 139, "90%": 390}, "percent_of_heat_by_the_lowest_three_branches_in_100_nm_grains": 69, "lattice_thermal_diffusivity_mm2_per_s": 2.0, "isochoric_heat_capacity_MJ_per_m3_K": 3.75, "heat_carriers": {"median_free_path_nm": 17, "median_speed_km_per_s": 5.1, "median_lifetime_ps": 3.1, "percent_of_heat_capacity_that_carries_half_the_heat": 0.75}, "frequency_below_which_heat_is_carried_cm-1": {"50%": 117, "90%": 359}, "percent_of_heat_by_frequency_cm-1": {"0 to 50": 8, "50 to 100": 32, "100 to 150": 25, "150 to 200": 11, "200 to 250": 5, "250 to 300": 4, "300 to 350": 5, "350 to 400": 4, "400 to 450": 2, "over 450": 5}, "percent_of_heat_by_branch": {"1": 19, "2": 32, "3": 25, "4": 2, "5": 3, "6": 3, "7 to 30": 17}, "modes_that_carry_the_most_heat": [{"branch": 3, "at": "q = (1/11, 0, 0)", "equivalent_wavevectors": 6, "frequency_cm-1": 68, "speed_km_per_s": 9.7, "lifetime_ps": 12, "percent_of_heat": 6.7}, {"branch": 2, "at": "q = (1/11, 0, 0)", "equivalent_wavevectors": 6, "frequency_cm-1": 42, "speed_km_per_s": 6.0, "lifetime_ps": 20, "percent_of_heat": 4.2}, {"branch": 2, "at": "q = (1/11, 0, 1/3)", "equivalent_wavevectors": 6, "frequency_cm-1": 60, "speed_km_per_s": 5.7, "lifetime_ps": 18, "percent_of_heat": 3.5}, {"branch": 3, "at": "q = (0, 0, 1/3)", "equivalent_wavevectors": 2, "frequency_cm-1": 76, "speed_km_per_s": 9.2, "lifetime_ps": 13, "percent_of_heat": 3.0}, {"branch": 2, "at": "q = (0, 1/11, 1/3)", "equivalent_wavevectors": 6, "frequency_cm-1": 62, "speed_km_per_s": 5.9, "lifetime_ps": 14, "percent_of_heat": 2.9}, {"branch": 3, "at": "q = (1/11, 0, 1/3)", "equivalent_wavevectors": 6, "frequency_cm-1": 102, "speed_km_per_s": 9.4, "lifetime_ps": 4.8, "percent_of_heat": 2.5}, {"branch": 3, "at": "q = (0, 1/11, 1/3)", "equivalent_wavevectors": 6, "frequency_cm-1": 99, "speed_km_per_s": 9.1, "lifetime_ps": 4.2, "percent_of_heat": 2.0}, {"branch": 3, "at": "q = (1/11, 1/11, 0)", "equivalent_wavevectors": 6, "frequency_cm-1": 117, "speed_km_per_s": 9.4, "lifetime_ps": 4.6, "percent_of_heat": 1.9}], "heat_capacity_weighted_anharmonic_linewidth_percent_of_frequency": 3.1, "cubic_forces_at_classical_thermal_displacements_percent_of_harmonic": 17, "four_phonon_percent_of_heat_carrying_phonons_scattering": 7, "tunnelling_percent_of_conductivity": 14}, "structure": {"cell": {"a": 5.031, "c": 13.729}, "sites": [["Sc", "6c", 0, 0, 0.1382], ["Al", "6c", 0, 0, 0.347], ["O", "18f", 0.0189, 0.3776, 0.9221]], "relaxed_in": "r²SCAN", "starting_structure": "a calculated one from the Open Quantum Materials Database"}, "ground_state": {"method": "r²SCAN", "program": "dft", "energy_above_hull_meV_per_atom": 70, "magnetic_order": "none"}, "notes_on_the_results": {"notes": ["The conductivity would be 7% higher without four-phonon scattering, and unchanged in the relaxation-time approximation.", "Our own correction for the longest sound waves, which phono3py's mesh samples poorly, gives 11% of the conductivity.", "The grains' walls are taken to scatter every phonon. The conductivity in grains includes 1.0 W/(m K) of tunnelling, which was calculated again with the walls' scattering added to the modes' widths. The values by axis within one grain include tunnelling.", "Tunnelling isn't calculated again for the mean values without four-phonon scattering and with one isotope of each element, but is held at 1.0 W/(m K).", "By the fitted force constants, the lowest optical mode at Γ is 238 cm⁻¹, moving the atoms mostly along c, with 87% of its kinetic energy on Sc and 11% on Al; and the lowest mode of the waves that double the cell, at q = (1/2, 0, 1/2), is 140 cm⁻¹, with 45% of its kinetic energy on Sc, 41% on O and 13% on Al. A mode can be low because its atoms are heavy, so these shares needn't show which atom is held most loosely.", "A separate calculation of its harmonic spectrum, by frozen waves, found no imaginary mode at its own wavevectors.", "The remaining notes are on the crystal's structure and ground state.", "Another structure of this formula, a measured one (COD 1544886) in space group Pnma, lies 55 meV per atom below the crystal."]}, "run_times": {"this_property": ["Drawing of randomly displaced supercells: 1 s on 4 vCPUs (AMD EPYC).", "r²SCAN single point, 124 runs: from 8 s (30 atoms, 12 k-points) to 20 s (50 atoms, 9 k-points) on 4 vCPUs (AMD EPYC), summing to 29 min.", "r²SCAN single point, 22 runs (50 atoms, 12 k-points): 7 to 12 s each on 16 vCPUs (AMD EPYC), summing to 3.1 min.", "r²SCAN DFPT permittivity and Born charges with their ground state (10 atoms, 98 k-points, further k-points of its own for the field's response): 6 s on 16 vCPUs (AMD EPYC).", "phono3py and FourPhonon, phonon Boltzmann transport with three-phonon scattering and randomly sampled four-phonon processes, after a fit of force constants to given forces (10 atoms, 1,089 three-phonon q-points): 3.6 min on 16 vCPUs (AMD EPYC).", "Together these used 3.7 vCPU-hours."]}}